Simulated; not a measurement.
{"formula": "BaGa2I6", "space_group": "R3", "property": "electric field gradients and quadrupole couplings", "method": {"name": "r²SCAN+rVV10", "program": "dft", "known_error": "In our tests on 74 crystals, 83 quadrupole couplings of various elements lay typically 10% from the measured ones, and within 25% four times in five, though small ones can be far off."}, "notes": ["The gradients are for atoms at rest. Vzz is the tensor's principal value of largest size. A coupling is the size of eQVzz/h, for the isotope's tabulated quadrupole moment Q (Stone, IAEA, INDC(NDS)-0833, 2021). A site's number counts its element's sites in the structure's order.", "Spin–orbit coupling is left out, which can move the gradients at and beside I. In our tests it moved some heavy elements' by next to nothing, and Bi's in Bi₂Se₃ by over half.", "The remaining notes are on the crystal's structure and ground state.", "The gap of a halide in r²SCAN+rVV10 is typically 25 to 35% too narrow, by our tests."], "structure": {"cell": {"a": 7.591, "c": 23.478}, "sites": [["Ba", "3a", 0, 0, 0], ["Ga", "3a", 0, 0, 0.2804], ["Ga", "3a", 0, 0, 0.3831], ["I", "9b", 0.002, 0.3602, 0.0912], ["I", "9b", 0.008, 0.654, 0.9053]], "relaxed_in": "r²SCAN+rVV10", "starting_structure": "a calculated one from the Open Quantum Materials Database"}, "values": {"sites": {"Ba": {"Vzz_1e21_V_per_m2": -3.65, "asymmetry": 0.0, "isotope": "137Ba", "quadrupole_coupling_size_MHz": 20.9, "highest_NQR_line_MHz": 10.4}, "Ga1": {"Vzz_1e21_V_per_m2": -8.08, "asymmetry": 0.0, "isotope": "69Ga", "quadrupole_coupling_size_MHz": 33.4, "highest_NQR_line_MHz": 16.7}, "Ga2": {"Vzz_1e21_V_per_m2": -8.13, "asymmetry": 0.0, "isotope": "69Ga", "quadrupole_coupling_size_MHz": 33.6, "highest_NQR_line_MHz": 16.8}, "I1": {"Vzz_1e21_V_per_m2": 46.5, "asymmetry": 0.31, "Vzz_axis": "towards a neighbouring Ga", "isotope": "127I", "quadrupole_coupling_size_MHz": 774, "highest_NQR_line_MHz": 228}, "I2": {"Vzz_1e21_V_per_m2": 46.6, "asymmetry": 0.28, "Vzz_axis": "towards a neighbouring Ga", "isotope": "127I", "quadrupole_coupling_size_MHz": 776, "highest_NQR_line_MHz": 229}}}, "ground_state": {"method": "r²SCAN+rVV10", "program": "dft", "energy_above_hull_meV_per_atom": 5, "magnetic_order": "none"}, "notes_on_the_results": {"notes": ["By Löwdin's projections, I1's p orbital along the axis of Vzz holds 1.51 electrons, and the two across it 1.86 each on average; I2's p orbital along the axis of Vzz holds 1.51 electrons, and the two across it 1.86 each on average. These counts move charge from anions to cations, so they compare only between sites with like neighbours, and to about 0.03 electron. In our tests such counts followed large changes of a gradient, but not always those of about 10%."]}, "run_times": {"this_property": ["r²SCAN+rVV10 single point with electric field gradients (9 atoms, 100 k-points): 59 s on 4 vCPUs (Intel Xeon).", "r²SCAN+rVV10 single point (9 atoms, 100 k-points): 88 s on 4 vCPUs (Intel Xeon).", "Together these used 9.8 vCPU-minutes."]}}